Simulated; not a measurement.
{"formula": "Hf", "space_group": "P6_3/mmc", "property": "the elastic constants, and the bulk, shear and Young's moduli", "method": {"name": "small strains, starting from the crystal as relaxed in rev-vdW-DF2", "program": "VASP 6.6.1", "run_in": "rev-vdW-DF2", "as_run": ["VASP strained the relaxed crystal, in rev-vdW-DF2."], "in_general": "The cell is strained slightly along each independent direction, its atoms are relaxed, and the elastic constants are read from the stresses, in the ground state's own method and magnetic order. The moduli are Hill's means for a dense polycrystal at 0 K. They say how a perfect crystal gives at first, and nothing of when it yields or breaks. Our DFT code, VASP or ABINIT gives the forces and stresses, and our own scripts fit the constants to them. Outside our DFT code they also relax the atoms, and they correct VASP's stress for its cutoff."}, "notes": ["VASP strained the relaxed crystal, in rev-vdW-DF2."], "structure": {"cell": {"a": 3.173, "c": 5.02}, "sites": [["Hf", "2c", "1/3", "2/3", 0.25]], "relaxed_in": "rev-vdW-DF2", "starting_structure": "a measured one from the Crystallography Open Database"}, "values": {"bulk_modulus_in_GPa": 113, "shear_modulus_in_GPa": 55, "Young's_modulus_in_GPa": 142}, "notes_on_the_results": {"notes": ["Elastic constants in GPa (atoms relaxed under strains of about 2%, x along a and y in the plane of a and b): C₁₁ = 187, C₁₂ = 74.2, C₁₃ = 74.0, C₃₃ = 203, C₄₄ = 50.6.", "A polycrystal, by Hill's mean: bulk modulus 113 GPa, shear modulus 55.0 GPa, Young's modulus 142 GPa, Poisson's ratio 0.29."]}, "run_times": {"this_calculation": ["The learned potential PET-OMat, finite-difference Hessian to precondition DFT's relaxation, 4 runs (2 atoms): 1 to 10 s each on 4 vCPUs (AMD EPYC), summing to 22 s.", "VASP, rev-vdW-DF2 relaxation in a fixed cell for the elastic constants, 4 runs (2 atoms, 10,816 k-points): from 51 s (1 step) to 8.7 min (3 steps) on 16 vCPUs, summing to 18 min.", "Together these used 4.9 vCPU-hours."]}}